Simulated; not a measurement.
{"formula": "Pt3AgB", "space_group": "R-3m", "property": "plasma frequency and Fermi velocity", "method": {"name": "r²SCAN", "program": "The DFT code and BoltzTraP2 26.3.1", "known_error": "In our tests on 28 metals, its plasma frequencies missed the measured ones by 13% in the median and were mostly too high, most of all in the magnets Fe and FeSn, at 1.7 and 2.6 times the measured."}, "notes": ["BoltzTraP2 interpolated the bands from 189 irreducible k-points. The sums over the Fermi surface are at 300 K, without spin–orbit coupling. The plasma frequency is Drude's, unscreened. All electrons are taken to have one mean free path λ, which isn't calculated. Correlations that make electrons heavier are left out."], "caution": "The crystal's structure or ground state is in some doubt; see the notes after the results.", "values": {"plasma_frequency_eV": 5.13, "rms_fermi_velocity_1e5_m_per_s": 6.06, "resistivity_times_mean_free_path_1e-16_ohm_m2": 12.9, "lowest_plasma_frequency_eV": 5.01, "highest_plasma_frequency_eV": 5.19, "resistivity_times_mean_free_path_along_best_axis_1e-16_ohm_m2": 12.6, "resistivity_times_mean_free_path_along_worst_axis_1e-16_ohm_m2": 13.5}, "structure": {"cell": {"a": 5.66, "c": 15.687}, "sites": [["Pt", "18h", 0.165, 0.835, 0.4231], ["Ag", "6c", 0, 0, 0.0896], ["B", "6c", 0, 0, 0.3319]], "relaxed_in": "r²SCAN", "starting_structure": "a calculated one from the Alexandria database"}, "ground_state": {"method": "r²SCAN", "program": "dft", "energy_above_hull_meV_per_atom": 18, "magnetic_order": "none"}, "notes_on_the_results": {"notes": ["The plasma frequency is 5.19 eV in the ab plane and 5.01 along c, with a root mean square of 5.13. On their own k-mesh, these sums have 0.40 states per eV and atom at the Fermi level.", "The resistivity times λ is 12.6 × 10⁻¹⁶ Ω m² in the ab plane and 13.5 along c, with a harmonic mean of 12.9.", "The remaining notes are on the crystal's structure and ground state.", "The crystal lies 18 meV per atom above another structure of this formula, one from OQMD in space group C2/m."]}, "run_times": {"this_property": ["r²SCAN single point with band energies (10 atoms, 7×7×7 k-mesh, bands at 65 k-points): 32 s on 4 vCPUs (Intel Xeon).", "r²SCAN single point with band energies, 2 runs (10 atoms, 7×7×7 k-mesh): 9 s (bands at 189 k-points) and 12 s (bands at 320 k-points) on 16 vCPUs.", "BoltzTraP2, band interpolation and Boltzmann transport, 2 runs (10 atoms, 5 bands): 10 s (189 irreducible k-points) and 11 s (65 irreducible k-points) on 4 vCPUs (Intel Xeon).", "Together these used 9.1 vCPU-minutes."]}}